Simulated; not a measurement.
{"step": "CCCCC* → CCC* + C2*", "face": "θ-CuAl₂(101)", "about": "Part of a network of reactions for the thermal atomic layer deposition of CuAl2 on itself. The slab was cut from the crystal at rev-vdW-DF2's lattice (a = 6.044, c = 4.870 Å), and is 6.3 Å thick, with its lowest 42% of atoms held and Al and Cu outermost. In rev-vdW-DF2 its surface energy is 20% above that of the lowest face that was tried, (001), at chemical potentials midway between those of the film's equilibria with its two neighbouring solids. In rev-vdW-DF2's tests of this slab with Cl, CO and an adatom, a finer k-mesh than the energies' moved an energy of adsorption by up to 0.03 eV (2.5%), a wider cell (where the site was the same) by 0.01 eV (1.1%), and more held layers by 0.11 eV (10.4%), where the percentages are of those energies' mean size. By rev-vdW-DF2's static energies this ending would take up more Al even at the film's Al-poor limit, so a lone fragment here binds to a face that would probably be partly covered. The film is taken to be this form of the crystal, though it may grow in another, or be amorphous.", "method": "Plane-wave PAW DFT in our DFT code. rev-vdW-DF2 made the structures and vibrations, from starts that learned potentials proposed, and r²SCAN+rVV10, optB88-vdW and RPBE are single points on those structures. optB88-vdW is close kin to rev-vdW-DF2, so their agreement shows little, and RPBE has no dispersion, so it binds large fragments too weakly. A star marks what is adsorbed. Each fragment is alone in its cell on a clean face, where a film that grows is crowded and rough. Energies are electronic, with no zero-point energy unless they say so. The slab is Al48Cu24, with its lowest 30 atoms held, in a cell of 1.41 nm² by 20 Å, with a dipole correction. Its k-mesh is 2×2 shifted for structures and 3×3 shifted for energies, which are extrapolated from a Gaussian smearing of 0.2 eV. Each energy had a search for lower electronic states. rev-vdW-DF2's also tested for a magnet, and the other methods have spin only where it found one. Wavenumbers are with the slab held still, so by the reduced mass the stretch of a bond to one of its atoms is too low, by up to about half where that atom is much the lighter. Reactants and products are each at their lowest found, and apart, from runs that aren't among those timed here. Atoms count as bonded within 1.22 times the sum of their covalent radii plus 0.1 Å, and hollows of different stacking aren't told apart.", "search": "The learned potential PET-MAD began 18 scans and 40 guesses with the bonds half made, and refined the lowest, which it also tried at 24 other places. Another learned potential climbed from 32 copies of the lowest tops. DFT tried 3 of the lowest paths, and a lower one may exist. Moves between sites and conformers are taken to be faster than the step. One calculator jumped between all these structures, which is the likely cause of any warning on its trajectory's energy.", "known_errors": ["Against 15 barriers of small molecules on Ru, Rh, Ir and NiAl, derived from measurements (three are those of functionals that match molecular beams, one of them RPBE), the mean absolute error was 0.41 eV (46% of the mean size) in rev-vdW-DF2, 0.50 (55%) in r²SCAN+rVV10, 0.35 (39%) in optB88-vdW and 0.16 (18%) in RPBE. On average rev-vdW-DF2 put the 7 from the gas 0.56 eV (77%) too low, the 5 splittings on the surface 0.29 eV (31%) too low and the 3 recombinations 0.28 eV (22%) too high. In rev-vdW-DF2, 29 differences between them of over 0.2 eV (0.87 on average) were 58% off, and 86% had the right sign. So rev-vdW-DF2 missed our pass mark (0.2 eV and 25%, with differences under 50% off and 85% right in sign). RPBE met it. Trends between faces are barely tested. No measured case had a halogen, a precursor or a large ligand, or was on Mo or a silicide.", "No measured case had B, Si, P, a bare cluster or a C–C scission, and the error in an energy of formation grows with each atom.", "A random 162 steps were searched again on PET-MAD alone, about three times as hard and from another seed. In rev-vdW-DF2 its top was over 0.1 eV lower (about 14% of a typical barrier) in 24, and that much higher in 11. Only 10 of the lower ones were converged saddles that lead to the products, and those were at most 0.5 eV lower.", "As a test of the program alone, VASP made r²SCAN+rVV10 single points on the same structures for 1099 steps of smaller fragments without spin. Its barriers differed from our DFT code's by a mean 0.004 eV (0.6% of their mean size), and by at most 0.03."], "outcome": "The top is a saddle that was converged on DFT's forces, with a negative curvature along its mode. DFT relaxations from its two sides gave the structures before and after it. Those could stop at 0.05 eV/Å, so either may be a shelf and no true minimum.", "top_above_the_reactants_eV": {"rev-vdW-DF2": 1.63, "r²SCAN+rVV10": 1.6, "optB88-vdW": 1.57, "RPBE": 1.82, "range": "0.25 eV, 15% of their mean size (0.06 eV without RPBE)"}, "reaction_energy_eV": {"rev-vdW-DF2": 0.3, "r²SCAN+rVV10": 0.28, "optB88-vdW": 0.2, "RPBE": 0.67, "range": "0.47 eV, 130% of their mean size (0.10 eV without RPBE)", "signs": "agree"}, "rates": {"about": "By transition-state theory, at kT/h over the highest in free energy of the top and the two sides, with no tunnelling, diffusion or count of equivalent paths. Where two fragments meet, a constant is per site, and is to be multiplied by both coverages. The adsorbate's atoms vibrate harmonically on a rigid slab, with imaginary modes and those under 50 cm⁻¹ raised to that, which understates the entropy of what is loosely bound.", "°C": [200, 300, 400], "forward": {"rev-vdW-DF2_zero_point_change_to_the_top_eV": -0.07, "rev-vdW-DF2_prefactor_over_the_top_at_300_°C_per_s": "6.1e+12", "log10_rate_constant_per_s": {"rev-vdW-DF2": [-3.9, -1.0, 1.1], "r²SCAN+rVV10": [-3.6, -0.7, 1.4], "optB88-vdW": [-3.3, -0.4, 1.6], "RPBE": [-5.9, -2.6, -0.3], "range": [2.6, 2.2, 1.9], "range_without_RPBE": [0.6, 0.6, 0.5]}}, "backward": {"rev-vdW-DF2_zero_point_change_to_the_top_eV": -0.02, "rev-vdW-DF2_prefactor_over_the_top_at_300_°C_per_s": "9.8e+12", "log10_rate_constant_per_s": {"rev-vdW-DF2": [-1.0, 1.5, 3.2], "r²SCAN+rVV10": [-0.8, 1.6, 3.3], "optB88-vdW": [-1.4, 1.1, 2.9], "RPBE": [0.9, 3.1, 4.6], "range": [2.3, 2.0, 1.7], "range_without_RPBE": [0.6, 0.5, 0.4]}}}, "in_rev-vdW-DF2": {"apart": {"CCCCC*": "C to 1 Al and 1 Cu; C to 1 Al (×2); C to 2 Al and 1 Cu", "C2*": "C to 2 Al and 1 Cu; C to 3 Al", "CCC*": "C to 3 Al; C to 1 Al; C to 1 Al and 1 Cu"}, "along_the_path": {"before": {"eV_against_the_top_on_the_structures_mesh": -1.31, "parting_C2–C3_Å": 1.41, "bonded": "C to 1 Al and 1 Cu; C to 1 Cu; C to 1 Al (×2); C to 3 Al"}, "top": {"eV_against_the_top_on_the_structures_mesh": 0.0, "parting_C2–C3_Å": 1.97, "bonded": "C to 1 Al and 1 Cu (×2); C to 1 Al (×2); C to 3 Al and 1 Cu"}, "after": {"eV_against_the_top_on_the_structures_mesh": -1.14, "parting_C2–C3_Å": 4.24, "bonded": "C to 1 Al and 1 Cu (×2); C to 2 Al and 1 Cu; C to 2 Al; C to 3 Al and 1 Cu"}}, "at_the_top": {"bonds_to_the_slab_Å": {"C1–Al(s)": [1.94], "C1–Cu(s)": [2.1], "C2–Al(s)": [1.98], "C2–Cu(s)": [2.2], "C3–Al(s)": [1.98], "C4–Al(s)": [2.51], "C5–Al(s)": [2.06, 2.07, 2.24], "C5–Cu(s)": [2.19]}, "own_bonds_Å": {"C1–C2": 1.29, "C3–C4": 1.31, "C4–C5": 1.35}, "bader_charge_e": -3.97, "bader_charges_e": {"C1": -0.85, "C2": -0.68, "C3": -0.54, "C4": -0.36, "C5": -1.54}, "work_function_eV": {"clean": 4.6, "with_it": 4.92}, "d_band_centre_of_the_bonded_atoms_when_clean_eV": -3.3, "largest_move_of_a_slab_atom_Å": 0.45, "wavenumbers_cm-1": "430i 174 247 274 287 320 325 394 437 510 554 576 1157 1587 1650", "structure_Å": "C1 0.00 0.00 1.23; C2 1.28 -0.18 1.11; C3 2.36 -1.80 1.42; C4 3.50 -1.45 0.89; C5 4.24 -0.64 0.10; Cu(s) 0.15 -1.29 -0.41; Al(s) -1.23 0.98 0.10; Al(s) 2.43 0.62 -0.29; Al(s) 1.86 -3.16 0.07; Al(s) 4.34 -1.10 -1.92; Cu(s) 6.32 -1.19 -0.27; Al(s) 5.23 1.16 0.00"}}, "doubts": ["Some of these results are doubtful; see the notes after them."], "notes_on_the_results": {"doubts": ["CCCCC* moves an atom of the slab by 0.76 Å, so it doesn't simply lie on the face as that was cut.", "C2* moves an atom of the slab by 0.76 Å, so it doesn't simply lie on the face as that was cut.", "CCC* moves an atom of the slab by 0.89 Å, so it doesn't simply lie on the face as that was cut."]}, "run_times": ["a search for a fragment's poses with the learned potential PET-MAD (77 atoms): 467 s on 16 vCPUs (AMD EPYC).", "a search for a step's saddles with the learned potential PET-MAD (77 atoms): 380 s on 16 vCPUs (AMD EPYC).", "rev-vdW-DF2 search for a saddle and its ends in our DFT code, with the learned potential PET-MAD choosing the steps (77 atoms): 950 s on 16 vCPUs (AMD EPYC).", "rev-vdW-DF2 relaxation of a slab in our DFT code (72 atoms): 53 s on 16 vCPUs (Intel Xeon).", "rev-vdW-DF2 single point on a slab in our DFT code, with a search for lower electronic states, 3 runs (72 to 77 atoms): 13 to 301 s each on 16 vCPUs (AMD EPYC, Intel Xeon).", "r²SCAN+rVV10 single point on a slab in our DFT code, with a search for lower electronic states, 2 runs (72 to 77 atoms): 148 s each on 16 vCPUs (Intel Xeon).", "optB88-vdW single point on a slab in our DFT code, with a search for lower electronic states, 2 runs (72 to 77 atoms): 34 to 112 s each on 16 vCPUs (AMD EPYC, Intel Xeon).", "RPBE single point on a slab in our DFT code, with a search for lower electronic states, 2 runs (72 to 77 atoms): 50 to 86 s each on 16 vCPUs (Intel Xeon).", "searches for saddles and their ends with a learned potential, and not DFT (77 atoms): 29 s on one shared H100.", "rev-vdW-DF2 force constants of an adsorbate by finite differences in our DFT code (77 atoms): 434 s on 16 vCPUs (AMD EPYC)."]}